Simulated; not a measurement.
{"material": "amorphous Ta₆₉Ga₂₆Bi₅ oxide", "family": "optical oxide films and glasses", "design": {"base": "Ta", "second": "Ga", "second_percent": 26, "third": "Bi", "third_percent": 5, "fourth": null, "fourth_percent": 0}, "nominal_atomic_percent": {"Bi": 1.57, "Ga": 8.15, "O": 68.65, "Ta": 21.63}, "method": "One cell of this glass, which learned potentials quenched from the melt and DFT then relaxed. One cell's values scatter about the glass's. Springs kept the hot anions from pairing. So fast a quench leaves more disorder than a real glass has, and the composition may really crystallise or unmix. VASP then calculated the cells in r²SCAN+rVV10 at one k-point, without spin. A cell counts as relaxed if no force is over 0.15 eV/Å. A learned potential proposes how the ions follow a strain or a field, and directions in which it slides are pinned. That can leave one cell's modulus a fifth too high. The moduli are Voigt's averages, an upper bound. Neighbours are counted within 1.32 times the cation's usual distance to its three nearest anions, and their means are over the cations. The mean bond length averages each kind of bond's median. The formation energy is from the elements' crystals and molecules, whose runs had their own cutoff and k-meshes, with no correction. The electrons' responses are plain r²SCAN's. The spectrum is of independent electrons on a finer mesh, with the empty bands raised by HSE06's shift. Tauc's line is fitted where α is 30,000 to 200,000 per cm, and no gap is given where it ends well below the cells' lowest transitions. The index is at 633 nm, from ε∞ in a finite field, with that spectrum's dispersion.", "check_against_measurements": {"summary": "Against measurements on dense films and bulk glasses of oxides and oxynitrides, this method's mean error, and its root-mean-square error in a change, were: density 1% low and 5% (45 cases); Young's modulus 18% low and 21% (29 cases); index 1% high and 3% (34 cases); dielectric constant κ 3% low and 37% (76 cases); Tauc gap 13% low and 23% (31 cases, and 1 with no value). Over amorphous materials of all sorts, they were 1% high and 2% for 50 bond lengths, and 1% high and 13% for 53 coordination numbers. No formation energy or thermal conductivity was compared.", "properties": {"density": {"bar": "met", "least_change_taken_as_resolved": "12%"}, "Young's modulus": {"bar": "missed, with an error in a change of 21% (23% among films), against a bar of 11% and 64% for predicting no change", "least_change_taken_as_resolved": "26%"}, "refractive index": {"bar": "missed, with an error in a change of 4.1% among films, against a bar of 3.5% and 19% for predicting no change", "least_change_taken_as_resolved": "7%"}, "dielectric constant κ": {"bar": "missed, with an error in a change of 37% (45% among films), against a bar of 15% and 90% for predicting no change", "least_change_taken_as_resolved": "57%"}, "Tauc gap": {"bar": "missed, with an error in a change of 23%, against a bar of 9% and 39% for predicting no change", "least_change_taken_as_resolved": "26%"}, "mean bond length": {"bar": "missed, with an error in a change of 2.7% among films, against a bar of 2% and 22% for predicting no change", "least_change_taken_as_resolved": "4%"}, "mean coordination number": {"bar": "missed, with an error in a change of 13% (15% among films), against a bar of 10% and 69% for predicting no change", "least_change_taken_as_resolved": "17%"}}}, "atoms_in_the_cell": {"Bi": 2, "Ga": 8, "O": 70, "Ta": 22}, "density_g_per_cm3": 7.276, "youngs_modulus_gpa": 81.666, "mean_coordination": 5.5, "mean_bond_length_angstrom": 1.992, "formation_energy_ev_per_atom": -2.728, "static_dielectric_constant": 17.63, "refractive_index": 2.084, "tauc_gap_ev": 4.592, "bulk_modulus_gpa": 80.492, "shear_modulus_gpa": 30.681, "electronic_dielectric_constant": 4.17, "hse06_gap_between_levels_at_gamma_ev": 4.463, "failures": [], "structure_from_the_learned_potential": {"cubic_cell_side_angstrom": 11.184, "positions_angstrom": {"Bi": [[10.394, 4.16, 4.852], [0.126, 10.135, 1.685]], "Ga": [[7.108, 10.507, 7.653], [7.967, 7.735, 6.959], [4.458, 0.566, 9.064], [9.848, 9.191, 4.425], [10.348, 4.006, 8.022], [3.666, 3.604, 8.515], [5.173, 5.645, 10.165], [3.88, 0.194, 6.389]], "O": [[5.025, 2.485, 9.396], [8.024, 10.282, 9.305], [6.479, 3.443, 7.327], [7.854, 5.934, 0.422], [5.476, 10.504, 10.028], [1.89, 10.113, 2.895], [4.947, 1.667, 1.419], [10.157, 10.827, 3.423], [10.586, 5.685, 9.333], [10.881, 1.801, 2.316], [8.84, 1.975, 4.47], [0.324, 8.849, 5.223], [0.934, 10.761, 9.142], [3.908, 8.786, 1.649], [7.126, 1.473, 10.547], [3.075, 9.358, 10.329], [2.944, 0.876, 7.883], [4.866, 10.843, 3.307], [3.956, 3.061, 3.413], [3.577, 5.79, 2.368], [0.219, 8.168, 7.967], [5.407, 8.5, 3.805], [5.242, 7.405, 10.572], [7.925, 1.748, 8.247], [0.496, 1.739, 10.93], [2.932, 4.947, 4.587], [4.431, 5.246, 8.469], [3.465, 3.386, 6.757], [6.774, 5.255, 9.208], [4.843, 6.956, 6.588], [2.435, 3.175, 9.723], [10.729, 5.318, 6.692], [10.243, 8.32, 2.621], [0.541, 8.54, 10.851], [0.284, 2.551, 8.277], [7.483, 5.989, 6.636], [2.831, 7.69, 4.203], [2.444, 2.675, 1.294], [9.823, 7.098, 0.038], [3.191, 0.932, 10.456], [8.868, 11.1, 1.012], [9.379, 7.785, 5.811], [4.393, 4.396, 0.057], [0.385, 6.273, 4.44], [7.107, 0.573, 2.912], [8.018, 9.523, 4.258], [5.497, 4.864, 5.138], [8.14, 0.198, 6.361], [0.948, 2.921, 5.267], [1.949, 6.824, 9.714], [8.663, 2.822, 1.846], [2.919, 8.879, 7.816], [8.964, 5.427, 2.664], [7.564, 8.117, 2.098], [6.246, 3.332, 2.844], [6.896, 3.703, 0.021], [3.572, 9.794, 5.46], [3.664, 1.316, 4.93], [1.161, 6.688, 1.521], [6.279, 9.897, 1.018], [6.248, 5.684, 2.422], [6.239, 1.895, 5.069], [9.299, 3.235, 6.56], [5.425, 0.242, 7.462], [1.954, 6.765, 6.531], [1.01, 4.268, 2.786], [0.194, 4.584, 0.282], [6.677, 8.918, 7.002], [8.448, 7.383, 8.751], [8.851, 4.005, 9.226]], "Ta": [[8.701, 5.961, 9.818], [5.855, 5.283, 6.943], [1.478, 8.939, 9.219], [4.871, 4.838, 3.348], [6.653, 9.605, 3.046], [0.621, 3.032, 1.236], [1.784, 5.964, 3.161], [0.085, 7.288, 6.269], [9.014, 7.074, 1.794], [5.318, 1.551, 3.45], [0.569, 6.476, 10.841], [7.446, 10.927, 10.92], [7.087, 3.047, 9.287], [7.48, 4.305, 1.656], [9.013, 1.164, 2.795], [3.34, 7.941, 6.257], [3.928, 2.551, 0.154], [3.493, 9.332, 3.428], [2.763, 3.123, 5.1], [7.811, 1.998, 6.248], [1.398, 1.466, 9.292], [4.685, 9.058, 11.135]]}}, "structure_relaxed_by_dft": {"cubic_cell_side_angstrom": 11.152, "positions_angstrom": {"Bi": [[10.361, 4.169, 4.806], [0.072, 10.147, 1.638]], "Ga": [[7.133, 10.532, 7.644], [7.915, 7.729, 6.961], [4.439, 0.563, 9.032], [9.813, 9.176, 4.434], [10.323, 4.01, 8.001], [3.641, 3.582, 8.472], [5.161, 5.624, 10.159], [3.854, 0.194, 6.357]], "O": [[5.018, 2.476, 9.385], [8.064, 10.248, 9.301], [6.494, 3.426, 7.319], [7.895, 5.881, 0.455], [5.509, 10.536, 10.025], [1.867, 10.158, 2.865], [4.932, 1.627, 1.409], [10.094, 10.81, 3.455], [10.572, 5.634, 9.302], [10.877, 1.737, 2.345], [8.772, 2.033, 4.439], [0.335, 8.832, 5.226], [0.894, 10.723, 9.098], [3.862, 8.791, 1.601], [7.201, 1.489, 10.56], [3.117, 9.372, 10.213], [2.919, 0.906, 7.846], [4.847, 10.789, 3.286], [3.931, 3.052, 3.374], [3.555, 5.792, 2.324], [0.215, 8.115, 7.97], [5.351, 8.438, 3.781], [5.274, 7.389, 10.543], [7.825, 1.652, 8.224], [0.471, 1.708, 10.911], [2.965, 4.957, 4.565], [4.434, 5.222, 8.454], [3.591, 3.396, 6.69], [6.778, 5.228, 9.226], [4.827, 6.924, 6.554], [2.416, 3.172, 9.697], [10.663, 5.333, 6.67], [10.23, 8.316, 2.621], [0.57, 8.536, 10.838], [0.274, 2.54, 8.248], [7.44, 5.975, 6.638], [2.779, 7.675, 4.154], [2.417, 2.666, 1.287], [9.812, 7.091, 0.02], [3.155, 0.925, 10.421], [8.897, 11.032, 1.039], [9.339, 7.784, 5.81], [4.35, 4.39, 0.084], [0.363, 6.25, 4.43], [7.08, 0.561, 2.894], [7.964, 9.461, 4.265], [5.534, 4.824, 5.084], [8.154, 0.195, 6.3], [0.959, 2.952, 5.318], [1.97, 6.819, 9.698], [8.705, 2.813, 1.793], [2.885, 8.889, 7.739], [8.945, 5.405, 2.725], [7.561, 8.076, 2.081], [6.235, 3.308, 2.835], [6.817, 3.681, 0.043], [3.534, 9.775, 5.403], [3.624, 1.301, 4.874], [1.121, 6.661, 1.533], [6.275, 9.857, 1.02], [6.24, 5.671, 2.391], [6.201, 1.88, 5.06], [9.251, 3.231, 6.56], [5.401, 0.247, 7.425], [1.955, 6.732, 6.504], [0.995, 4.233, 2.811], [0.167, 4.575, 0.313], [6.623, 8.922, 7.055], [8.441, 7.375, 8.743], [8.83, 3.957, 9.219]], "Ta": [[8.68, 5.934, 9.794], [5.807, 5.247, 6.9], [1.494, 8.915, 9.187], [4.851, 4.826, 3.311], [6.616, 9.541, 3.038], [0.589, 3.003, 1.243], [1.785, 5.952, 3.159], [0.079, 7.263, 6.265], [9.023, 7.037, 1.811], [5.289, 1.534, 3.434], [0.564, 6.459, 10.811], [7.466, 10.888, 10.906], [7.073, 3.021, 9.282], [7.47, 4.281, 1.661], [8.981, 1.161, 2.799], [3.327, 7.92, 6.199], [3.91, 2.539, 0.158], [3.437, 9.336, 3.387], [2.766, 3.118, 5.073], [7.779, 2.003, 6.233], [1.376, 1.446, 9.262], [4.7, 9.043, 11.088]]}}, "run_times": ["melt and quench on the learned potential PET-MAD-S 1.6 (with VASP's single points, to correct its pressure), 6 runs (102 atoms): 7,367 to 8,514 s each on 4 vCPUs (AMD EPYC).", "r²SCAN+rVV10 relaxation in VASP, 6 runs (102 atoms): 966 to 2,198 s each on 16 vCPUs (AMD EPYC, Intel Xeon).", "r²SCAN response to a field in VASP, 4 runs (102 atoms): 1,494 to 3,652 s each on 16 vCPUs (AMD EPYC, Intel Xeon).", "r²SCAN+rVV10 force constants in VASP, 4 runs (102 atoms): 878 to 1,330 s each on 16 vCPUs (AMD EPYC, Intel Xeon).", "r²SCAN+rVV10 elastic constants in VASP, 6 runs (102 atoms): 1,628 to 2,728 s each on 16 vCPUs (AMD EPYC, Intel Xeon).", "HSE06 levels in VASP, 4 runs (102 atoms): 362 to 476 s each on 16 vCPUs (AMD EPYC).", "r²SCAN optical spectrum in VASP, 4 runs (102 atoms): 600 to 1,362 s each on 16 vCPUs (AMD EPYC, Intel Xeon)."]}